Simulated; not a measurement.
{"formula": "BaCu4O4", "space_group": "P4/nbm", "property": "magnetic moments under pressure", "method": {"name": "r²SCAN, from cells of slightly less and more volume with the shape and atoms relaxed, at 0 K", "program": "dft", "known_error": "In our tests of r²SCAN on three strongly magnetic metals, the net moment's fall with pressure was within 12% of the measured one in two of them, but three times too small in YFe₂, and in 29 crystals whose d ln m/d ln V was 1 or more, another meta-GGA found no magnetic order in half, and typically differed by a factor of two in the rest."}, "notes": ["The remaining notes are on the crystal's structure and ground state.", "r²SCAN binds monovalent Cu in oxides too weakly against divalent Cu and the metal, by about 0.1 eV for each Cu atom in our test against measurement. So it makes Cu₂O unstable against CuO and Cu, though the real one is stable.", "Without a U, r²SCAN can turn an insulating oxide or halide with moments into a metal.", "r²SCAN can give a metal moments that are too large, or that the real one lacks, and can choose the wrong order."], "caution": "Some of these results are doubtful; see the notes after them.", "values": {"log_moment_slope_with_log_volume": 0.02, "hydrostatic_bulk_modulus_GPa": 58.8}, "structure": {"origin_choice": 2, "cell": {"a": 6.396, "c": 6.51}, "sites": [["Ba", "2a", 0.25, 0.25, 0], ["Cu", "4f", 0, 0, 0.5], ["Cu", "4h", 0.75, 0.25, 0.2911], ["O", "8m", 0.0537, 0.9463, 0.2351]], "relaxed_in": "r²SCAN", "starting_structure": "a calculated one from the Materials Project"}, "ground_state": {"method": "r²SCAN", "program": "dft", "energy_above_hull_meV_per_atom": 66, "magnetic_order": "ferromagnetic", "kind_of_order_is_decided_in_this_method": false}, "notes_on_the_results": {"notes": ["With 2% less and more volume (steps of 0.02 in ln V), and the shape and atoms relaxed, in the same magnetic order, the pressure changes by +1.22 and −1.13 GPa, which is a bulk modulus of 58.8 GPa. Each 1% of volume changes a by 0.53% and c by −0.06%.", "The integral of the spin density's size, which is 0.24 μB per atom, changes by −0.04% when squeezed and by +0.04% when stretched, so d ln m/d ln V is 0.02. The net moment doesn't change.", "Its elastic constants didn't settle whether the structure is mechanically stable, and these results are for it with its symmetry kept.", "The remaining notes are on the crystal's structure and ground state.", "The magnetic order is undecided, since the lowest states are too close to rank with confidence."]}, "run_times": {"this_property": ["r²SCAN relaxation in a fixed cell, 7 runs (18 atoms, 320 k-points, spin-polarised): from 22 s (1 step) to 52 s (4 steps) on 16 vCPUs (AMD EPYC), summing to 4.7 min."]}}